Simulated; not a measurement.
{"material": "amorphous Ti₆₇Si₁₃Y₁₃Ta₇ oxide", "family": "amorphous high-κ oxides", "design": {"base": "Ti", "second": "Ta", "second_percent": 7, "third": "Si", "third_percent": 13, "fourth": "Y", "fourth_percent": 13, "nitrogen": 0}, "nominal_atomic_percent": {"O": 66.33, "Si": 4.38, "Ta": 2.36, "Ti": 22.56, "Y": 4.38}, "method": "One cell of this glass, which learned potentials quenched from the melt and DFT then relaxed. One cell's values scatter about the glass's. Springs kept the hot anions from pairing. So fast a quench leaves more disorder than a real glass has, and the composition may really crystallise or unmix. VASP then calculated the cells in r²SCAN+rVV10 at one k-point, without spin. A cell counts as relaxed if no force is over 0.15 eV/Å. A learned potential proposes how the ions follow a strain or a field, and directions in which it slides are pinned. That can leave one cell's modulus a fifth too high. The moduli are Voigt's averages, an upper bound. Neighbours are counted within 1.32 times the cation's usual distance to its three nearest anions, and their means are over the cations. The mean bond length averages each kind of bond's median. The formation energy is from the elements' crystals and molecules, whose runs had their own cutoff and k-meshes, with no correction. The electrons' responses are plain r²SCAN's. The spectrum is of independent electrons on a finer mesh, with the empty bands raised by HSE06's shift. Tauc's line is fitted where α is 30,000 to 200,000 per cm, and no gap is given where it ends well below the cells' lowest transitions. The index is at 633 nm, from ε∞ in a finite field, with that spectrum's dispersion.", "check_against_measurements": {"summary": "Against measurements on dense films and bulk glasses of oxides and oxynitrides, this method's mean error, and its root-mean-square error in a change, were: density 1% low and 5% (45 cases); Young's modulus 18% low and 21% (29 cases); index 1% high and 3% (34 cases); dielectric constant κ 3% low and 37% (76 cases); Tauc gap 13% low and 23% (31 cases, and 1 with no value). Over amorphous materials of all sorts, they were 1% high and 2% for 50 bond lengths, and 1% high and 13% for 53 coordination numbers. No formation energy or thermal conductivity was compared.", "properties": {"density": {"bar": "met", "least_change_taken_as_resolved": "12%"}, "Young's modulus": {"bar": "missed, with an error in a change of 21% (23% among films), against a bar of 11% and 64% for predicting no change", "least_change_taken_as_resolved": "26%"}, "refractive index": {"bar": "missed, with an error in a change of 4.1% among films, against a bar of 3.5% and 19% for predicting no change", "least_change_taken_as_resolved": "7%"}, "dielectric constant κ": {"bar": "missed, with an error in a change of 37% (45% among films), against a bar of 15% and 90% for predicting no change", "least_change_taken_as_resolved": "57%"}, "Tauc gap": {"bar": "missed, with an error in a change of 23%, against a bar of 9% and 39% for predicting no change", "least_change_taken_as_resolved": "26%"}, "mean bond length": {"bar": "missed, with an error in a change of 2.7% among films, against a bar of 2% and 22% for predicting no change", "least_change_taken_as_resolved": "4%"}, "mean coordination number": {"bar": "missed, with an error in a change of 13% (15% among films), against a bar of 10% and 69% for predicting no change", "least_change_taken_as_resolved": "17%"}}}, "atoms_in_the_cell": {"O": 65, "Si": 5, "Ta": 2, "Ti": 22, "Y": 4}, "density_g_per_cm3": 4.326, "youngs_modulus_gpa": 123.324, "mean_coordination": 5.667, "mean_bond_length_angstrom": 1.974, "formation_energy_ev_per_atom": -3.287, "static_dielectric_constant": 25.573, "refractive_index": 2.241, "tauc_gap_ev": 4.007, "bulk_modulus_gpa": 109.322, "shear_modulus_gpa": 46.999, "electronic_dielectric_constant": 4.763, "hse06_gap_between_levels_at_gamma_ev": 3.944, "failures": [], "structure_from_the_learned_potential": {"cubic_cell_side_angstrom": 10.412, "positions_angstrom": {"O": [[5.877, 1.55, 3.778], [4.43, 9.669, 3.95], [5.46, 7.212, 2.907], [4.092, 3.577, 6.31], [8.971, 2.292, 6.993], [2.596, 7.576, 2.525], [4.718, 8.16, 6.167], [0.74, 0.456, 6.781], [9.241, 8.223, 3.105], [5.2, 3.535, 0.708], [1.272, 7.589, 4.896], [2.493, 5.056, 4.903], [7.249, 7.786, 7.798], [1.192, 4.733, 0.508], [8.601, 7.166, 9.827], [4.435, 8.537, 8.726], [7.143, 9.467, 9.892], [7.621, 4.471, 10.016], [8.182, 3.117, 3.974], [9.917, 7.962, 7.145], [5.825, 3.953, 3.275], [0.316, 7.907, 1.109], [3.116, 2.119, 10.204], [1.282, 3.185, 3.092], [8.047, 0.479, 4.889], [0.848, 6.769, 8.907], [7.859, 6.009, 2.342], [10.017, 9.908, 9.359], [2.099, 9.146, 9.961], [8.727, 1.954, 9.828], [5.44, 1.142, 0.456], [0.066, 9.627, 4.538], [9.559, 3.656, 1.895], [9.249, 6.285, 4.919], [1.364, 9.9, 2.324], [2.736, 4.181, 8.685], [9.952, 1.494, 3.214], [0.789, 1.658, 0.86], [8.941, 5.506, 7.785], [6.71, 1.674, 8.478], [2.075, 1.169, 4.499], [7.397, 2.306, 1.633], [6.497, 2.713, 6.239], [6.76, 5.891, 5.096], [0.841, 5.603, 6.666], [3.549, 4.966, 2.261], [7.136, 9.782, 2.845], [3.46, 6.233, 7.655], [4.525, 9.108, 1.0], [6.098, 5.587, 7.561], [1.575, 2.945, 6.415], [3.183, 6.484, 10.326], [10.181, 4.031, 4.789], [8.457, 10.266, 7.558], [5.237, 3.475, 8.695], [7.096, 8.373, 5.031], [2.336, 8.815, 7.173], [3.386, 1.021, 6.606], [5.703, 6.193, 9.934], [9.258, 10.375, 1.429], [3.512, 1.948, 2.288], [5.799, 0.199, 6.32], [4.582, 0.493, 8.515], [0.66, 6.066, 2.815], [0.623, 2.459, 8.738]], "Si": [[9.912, 3.155, 3.435], [1.89, 1.406, 6.09], [10.277, 6.42, 7.654], [6.839, 2.698, 3.139], [4.278, 2.216, 0.876]], "Ta": [[2.587, 7.665, 8.921], [5.342, 9.851, 9.939]], "Ti": [[2.516, 4.46, 6.783], [8.485, 8.841, 8.803], [6.778, 2.733, 9.957], [4.556, 5.255, 8.774], [6.146, 10.185, 4.327], [4.237, 8.416, 2.674], [2.297, 5.913, 1.55], [0.582, 9.578, 0.565], [0.684, 8.964, 6.105], [9.317, 1.826, 1.129], [7.549, 1.096, 6.513], [7.899, 6.967, 3.951], [6.246, 7.255, 6.284], [8.881, 10.082, 3.293], [1.628, 1.461, 2.706], [1.704, 3.205, 9.925], [0.775, 8.252, 3.151], [7.344, 6.053, 8.946], [5.078, 2.187, 7.333], [0.757, 5.661, 4.662], [4.152, 9.659, 7.078], [9.794, 1.246, 8.257]], "Y": [[3.781, 3.468, 3.994], [9.553, 5.774, 1.014], [5.829, 5.465, 1.672], [8.157, 4.313, 5.939]]}}, "structure_relaxed_by_dft": {"cubic_cell_side_angstrom": 10.424, "positions_angstrom": {"O": [[5.861, 1.606, 3.793], [4.442, 9.686, 3.954], [5.447, 7.263, 2.815], [4.142, 3.707, 6.457], [8.948, 2.296, 7.038], [2.58, 7.585, 2.646], [4.743, 8.159, 6.184], [0.733, 0.465, 6.807], [9.237, 8.245, 3.111], [5.264, 3.505, 0.754], [1.214, 7.587, 4.925], [2.476, 5.052, 4.916], [7.263, 7.749, 7.798], [1.208, 4.755, 0.535], [8.615, 7.13, 9.837], [4.438, 8.535, 8.734], [7.136, 9.432, 9.9], [7.631, 4.452, 10.027], [8.182, 3.137, 3.988], [9.935, 7.967, 7.194], [5.853, 4.013, 3.251], [0.348, 7.925, 1.129], [3.124, 2.16, 10.24], [1.282, 3.19, 3.121], [8.054, 0.502, 4.904], [0.88, 6.753, 8.945], [7.836, 6.027, 2.299], [9.986, 9.927, 9.393], [2.071, 9.206, 9.9], [8.724, 1.953, 9.853], [5.444, 1.148, 0.436], [0.083, 9.653, 4.542], [9.568, 3.668, 1.914], [9.211, 6.277, 4.919], [1.385, 9.924, 2.323], [2.688, 4.184, 8.679], [9.954, 1.512, 3.228], [0.795, 1.652, 0.878], [8.998, 5.486, 7.809], [6.711, 1.569, 8.497], [2.034, 1.125, 4.495], [7.416, 2.285, 1.647], [6.478, 2.697, 6.261], [6.72, 5.943, 5.015], [0.844, 5.626, 6.675], [3.564, 4.964, 2.28], [7.138, 9.852, 2.846], [3.458, 6.249, 7.703], [4.465, 9.178, 0.972], [6.309, 5.444, 7.424], [1.593, 2.94, 6.401], [3.121, 6.667, 0.115], [10.181, 4.041, 4.824], [8.469, 10.235, 7.544], [5.259, 3.355, 8.765], [7.114, 8.415, 5.001], [2.341, 8.831, 7.144], [3.407, 1.045, 6.551], [5.643, 6.069, 9.75], [9.287, 10.397, 1.459], [3.527, 1.972, 2.317], [5.799, 0.202, 6.33], [4.511, 0.476, 8.507], [0.635, 6.072, 2.838], [0.627, 2.431, 8.775]], "Si": [[9.92, 3.172, 3.461], [1.88, 1.394, 6.081], [10.315, 6.431, 7.695], [6.845, 2.734, 3.133], [4.293, 2.225, 0.901]], "Ta": [[2.64, 7.619, 9.001], [5.335, 9.869, 9.924]], "Ti": [[2.461, 4.469, 6.817], [8.48, 8.853, 8.799], [6.792, 2.665, 9.995], [4.762, 5.128, 8.434], [6.146, 10.248, 4.318], [4.206, 8.46, 2.653], [2.272, 5.923, 1.634], [0.624, 9.596, 0.547], [0.688, 8.969, 6.135], [9.342, 1.824, 1.146], [7.558, 1.088, 6.545], [7.903, 6.975, 3.9], [6.31, 7.309, 6.231], [8.893, 10.119, 3.32], [1.641, 1.474, 2.71], [1.717, 3.242, 9.939], [0.76, 8.291, 3.167], [7.434, 5.999, 8.955], [5.08, 2.117, 7.331], [0.74, 5.67, 4.682], [4.116, 9.648, 7.067], [9.806, 1.246, 8.29]], "Y": [[3.834, 3.518, 4.028], [9.582, 5.797, 1.034], [5.785, 5.497, 1.59], [8.106, 4.347, 5.941]]}}, "run_times": ["melt and quench on the learned potential PET-MAD-S 1.6 (with VASP's single points, to correct its pressure), 6 runs (98 to 101 atoms): 7,977 to 9,023 s each on 4 vCPUs (AMD EPYC).", "r²SCAN+rVV10 relaxation in VASP, 6 runs (98 to 101 atoms): 485 to 1,483 s each on 16 vCPUs (AMD EPYC, Intel Xeon).", "r²SCAN response to a field in VASP, 4 runs (98 to 101 atoms): 1,050 to 2,161 s each on 16 vCPUs (AMD EPYC, Intel Xeon).", "r²SCAN+rVV10 force constants in VASP, 4 runs (98 to 101 atoms): 631 to 1,044 s each on 16 vCPUs (AMD EPYC, Intel Xeon).", "r²SCAN+rVV10 elastic constants in VASP, 6 runs (98 to 101 atoms): 964 to 1,559 s each on 16 vCPUs (AMD EPYC, Intel Xeon).", "HSE06 levels in VASP, 4 runs (98 to 101 atoms): 218 to 431 s each on 16 vCPUs (AMD EPYC, Intel Xeon).", "r²SCAN optical spectrum in VASP, 4 runs (98 to 101 atoms): 682 to 736 s each on 16 vCPUs (AMD EPYC)."]}